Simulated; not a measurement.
{"formula": "BiB3O6", "space_group": "C2", "property": "relaxed structure and ground state", "method": {"name": "r²SCAN0", "program": "dft", "in_general": "The crystal is relaxed with density functional theory in a plane-wave PAW code, using r²SCAN0, a hybrid of r²SCAN with a quarter of exact exchange, with spin. DFT starts from a learned potential's guess (PET-MAD or PET-OMat) where that lies near the starting structure, and from the starting structure too where the guess goes far. A few collinear magnetic orders are tried wherever a moment survives, and the relaxation keeps the starting symmetry unless such an order lowers it. All this is at 0 K, for perfectly ordered crystals, without zero-point energy, spin–orbit coupling, a Hubbard U or long-range dispersion forces. Here r²SCAN relaxes each crystal first and searches its magnetic orders. r²SCAN0 then relaxes it again on a coarser k-mesh, and its energy is corrected to the usual mesh by the change that r²SCAN shows between the two. In HSE06, where we tested it, that leaves an error of about 2 meV per atom in an insulator, and up to 20 in a metal. Where both functionals give a crystal no moments and a gap of over 0.15 eV, and r²SCAN shows that the coarser mesh displaces its structure, that is corrected in the same way.", "caveats": ["Spin–orbit coupling, which is left out, may narrow this gap. In our tests on 266 insulators with bismuth, pooled over methods from PBE and r²SCAN to hybrids and G₀W₀, it took 0.45 eV off the gap in the median, and up to 1.7."]}, "values": {"volume_Å3_per_atom": 11.19, "density_g_per_cm3": 5.01, "formation_energy_eV_per_atom": -2.318, "band_gap_eV": 6.45, "least_direct_gap_eV": 7.05, "magnetic_order": "none"}, "structure": {"cell": {"a": 7.045, "b": 5.063, "c": 6.505, "beta": 105.4}, "sites": [["Bi", "2a", 0, 0, 0], ["B", "2b", 0, 0.7182, 0.5], ["B", "4c", 0.2483, 0.5612, 0.3051], ["O", "4c", 0.0929, 0.8926, 0.6833], ["O", "4c", 0.1482, 0.5528, 0.4525], ["O", "4c", 0.2064, 0.7055, 0.1225]], "relaxed_in": "r²SCAN0", "starting_structure": "a measured one from the Crystallography Open Database", "before_relaxation": {"space_group": "C2", "cell": {"a": 7.116, "b": 4.993, "c": 6.508, "beta": 105.62}, "sites": [["Bi", "2a", 0, 0, 0], ["B", "2b", 0, 0.709, 0.5], ["B", "4c", 0.248, 0.556, 0.306], ["O", "4c", 0.092, 0.885, 0.684], ["O", "4c", 0.146, 0.541, 0.451], ["O", "4c", 0.208, 0.706, 0.124]]}}, "measured": ["Measured at an unlisted temperature: a = 7.116 Å, b = 4.993 Å, c = 6.508 Å and β = 105.62° (Acta Crystallographica C 40, 343, 1984; COD 2018871). The relaxed volume is 0.5% larger. In the measured cell, the relaxed fractional coordinates put every atom within 0.04 Å of its measured place."], "notes_on_the_results": {"notes": ["Relaxed BiB₃O₆: space group C2, 10 atoms in the primitive cell, 11.19 Å³ per atom, 5.01 g/cm³", "Neighbours: Bi has 6 O (2 at 2.09, 2 at 2.38 and 2 at 2.62 Å, the nearest two 89° apart). B1 has 4 O (2 at 1.43 and 2 at 1.49 Å). B2 has 3 O (1 at 1.33, 1 at 1.36 and 1 at 1.39 Å). O1 has 2 B at 1.39 and 1.49 Å (126° apart) and 1 Bi at 2.38 Å. O2 has 2 B at 1.33 and 1.43 Å (134° apart). O3 has 1 B at 1.36 Å and 2 Bi at 2.09 and 2.62 Å.", "Formation energy: −2.318 eV per atom, from rhombohedral Bi (space group R-3m), α-rhombohedral B (space group R-3m) and O₂ molecules.", "Magnetism: no moments.", "r²SCAN had relaxed the crystal to 11.37 Å³ per atom.", "Band gap (r²SCAN0): 6.45 eV, indirect, from the zone-boundary point k = (1, 0, −0.5) to the zone-boundary point k = (0, 0, 0.5). The least direct gap is 7.05 eV, at the zone-boundary point k = (1, 0, 0). Spin–orbit coupling, which is left out, may narrow this gap. In our tests on 266 insulators with bismuth, pooled over methods from PBE and r²SCAN to hybrids and G₀W₀, it took 0.45 eV off the gap in the median, and up to 1.7. On this structure r²SCAN's gap is 4.54 eV, and its least direct gap is 5.11 eV. Here k is in the reciprocal axes of the conventional cell."]}, "run_times": {"this_calculation": ["r²SCAN single point, 4 runs (10 atoms): from 5 s (30 k-points) to 16 s (405 k-points) on 4 vCPUs (AMD EPYC), summing to 45 s.", "r²SCAN relaxation (10 atoms, 96 k-points, 7 steps): 12 s on 4 vCPUs (AMD EPYC).", "r²SCAN0 relaxation (10 atoms, 30 k-points, 8 steps): 20 s on 16 vCPUs (AMD EPYC).", "r²SCAN single point with band energies, 3 runs (10 atoms, 96 k-points): from 6 s (bands at 22 k-points) to 17 s (bands at 162 k-points) on 4 vCPUs (AMD EPYC), summing to 31 s.", "r²SCAN0 single point with band energies (10 atoms, 48 k-points, bands at 3 k-points): 9 s on 16 vCPUs (AMD EPYC).", "Together these used 14 vCPU-minutes."]}}